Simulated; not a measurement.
{"formula": "C13H13ClN4O6", "space_group": "P-1", "property": "spin–orbit splittings at the band edges", "method": {"name": "r²SCAN with spin–orbit coupling", "program": "dft", "known_error": "In our tests on 11 semiconductors with no atom heavier than tellurium, r²SCAN's split-off energies were typically 5% under the measured ones (in Carrier and Wei, arXiv:cond-mat/0403409), while its gaps are usually too narrow, and its spin splittings have had only one test against measurement (Sakano et al., arXiv:1205.3005)."}, "notes": ["The bands, and so the gap, were made self-consistent with spin–orbit coupling, with no atom moved.", "The crystal has an inversion, which with time reversal keeps every level twofold, so no band's spins are split.", "Coordinates of k are in the reciprocal axes of the conventional cell.", "The remaining notes are on the crystal's structure and ground state.", "In a crystal of molecules, the gap in r²SCAN+rVV10 was typically 35 to 45% narrower than by G₀W₀ in our tests."], "caution": "The crystal's structure or ground state is in some doubt; see the notes after the results.", "structure": {"cell": {"a": 8.291, "b": 8.517, "c": 10.468, "alpha": 76.2, "beta": 89.94, "gamma": 92.05}, "sites": [["C", "2i", 0.0302, 0.291, 0.133], ["C", "2i", 0.0287, 0.6679, 0.5559], ["C", "2i", 0.1226, 0.8532, 0.6814], ["C", "2i", 0.1619, 0.0721, 0.2674], ["C", "2i", 0.1709, 0.1193, 0.7474], ["C", "2i", 0.2036, 0.0186, 0.6643], ["C", "2i", 0.213, 0.7176, 0.7728], ["C", "2i", 0.2495, 0.2704, 0.7273], ["C", "2i", 0.2848, 0.2452, 0.0778], ["C", "2i", 0.2936, 0.111, 0.1844], ["C", "2i", 0.3183, 0.0681, 0.5637], ["C", "2i", 0.3607, 0.321, 0.6253], ["C", "2i", 0.3956, 0.2193, 0.5437], ["H", "2i", 0.0067, 0.6727, 0.4529], ["H", "2i", 0.0842, 0.3607, 0.3883], ["H", "2i", 0.118, 0.5775, 0.5936], ["H", "2i", 0.083, 0.0841, 0.8267], ["H", "2i", 0.1392, 0.532, 0.9423], ["H", "2i", 0.1532, 0.9726, 0.3537], ["H", "2i", 0.2218, 0.3486, 0.7914], ["H", "2i", 0.347, -0.0127, 0.5018], ["H", "2i", 0.3863, 0.2825, 0.0106], ["H", "2i", 0.3997, 0.0392, 0.2017], ["H", "2i", 0.4215, 0.439, 0.6101], ["H", "2i", 0.4852, 0.4652, 0.184], ["H", "2i", 0.4829, 0.2572, 0.4641], ["O", "2i", 0.0929, 0.6501, 0.162], ["O", "2i", 0.0914, 0.8271, 0.5581], ["O", "2i", 0.2623, 0.7365, 0.3157], ["O", "2i", 0.3106, 0.4913, 0.256], ["O", "2i", 0.3622, 0.7421, 0.102], ["O", "2i", 0.4087, 0.5573, 0.8493], ["N", "2i", 0.0319, 0.1629, 0.2393], ["N", "2i", 0.1129, 0.6393, 0.8754], ["N", "2i", 0.1548, 0.3351, 0.0518], ["N", "2i", 0.3581, 0.686, 0.7517], ["Cl", "2i", 0.2568, 0.6578, 0.2081]], "relaxed_in": "r²SCAN+rVV10", "starting_structure": "a measured one from the Crystallography Open Database"}, "values": {"r²SCAN_gap_without_the_coupling_eV": 2.48, "r²SCAN_gap_with_the_coupling_eV": 2.48, "valence_top_at": "zone-boundary point k = (0, 0.5, 0)", "conduction_bottom_at": "zone-boundary point k = (0.5, 0, 0.5)", "valence_spin_splitting_meV": 0, "valence_spin_splitting_coefficient_α_eV_Å": 0, "conduction_spin_splitting_meV": 0, "conduction_spin_splitting_coefficient_α_eV_Å": 0}, "ground_state": {"method": "r²SCAN+rVV10", "program": "dft", "energy_above_hull_meV_per_atom": 518, "magnetic_order": "none"}, "notes_on_the_results": {"notes": ["Without the coupling, neither edge is a threefold level that lies clear of the other bands, so no split-off energy is given.", "The remaining notes are on the crystal's structure and ground state.", "The crystal's relaxation moved far from the starting structure.", "Its volume ends 6% smaller and its cell's c ends 10% shorter than in the measured structure from which it began. The calculation leaves out thermal and zero-point expansion."]}, "run_times": {"this_property": ["r²SCAN single point, 2 runs (74 atoms): 17 s (18 k-points) and 61 s (72 k-points) on 16 vCPUs (Intel Xeon).", "r²SCAN single point with band energies, 3 runs (74 atoms, 18 k-points): from 32 s (bands at 52 k-points) to 50 s (bands at 82 k-points) on 16 vCPUs (Intel Xeon), summing to 2.0 min.", "r²SCAN+SOC single point with band energies (74 atoms, 18 k-points, with a search for the band edges over many further k-points): 52 s on 16 vCPUs (Intel Xeon).", "Together these used 66 vCPU-minutes."]}}